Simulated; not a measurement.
{"formula": "MgNiIrZn", "space_group": "F-43m", "property": "orbital make-up of the electronic states", "method": {"name": "r²SCAN, with Löwdin's projections of the states", "program": "our DFT code", "known_error": "In our tests on 61 crystals, our DFT code and VASP agreed within 0.05 eV on a centre and 1 point on a share nine times in ten, but another choice of orbitals often changes a share by 10 to 60% of itself, and typically moves a centre by 0.1 eV, or by 0.3 for an early metal's d and 0.7 for a metal's p."}, "notes": ["Our DFT code projects the states on free atoms' orbitals, made orthogonal by Löwdin's method, and our own script averages over energy, so counts and shares are approximate.", "A shell's centre is the mean energy of the middle 80% of its filled states, over all its element's atoms, and its marks are the means around their 10% and 90% points. Its count includes its share of the bonds, so a formally empty shell has one too.", "In our tests against measurement (in arXiv:1505.05245 and arXiv:2007.11150), r²SCAN put the d states of Zn and Cd 1.6 to 3.2 eV too high.", "Energies are from the Fermi level, and states are counted down to −12 eV, or −17 for Zn 3d. A shell may have gaps between its marks, so its centre is a mean and needn't be a level. Weight in a distant band can pull a mark far out, and the centre too.", "Densities of states are of both spins, and are converged to about 5%, except beside narrow peaks and in dips. Those at the Fermi level are averaged over about 0.1 eV, so beside a steep edge they take in its tail.", "The rest of the states lies in shells that aren't named, such as most elements' outer s, or in no orbital, as between the atoms. Most metals' empty p shells aren't projected on, so their neighbours' counts and shares take in part of that weight.", "These states are calculated without spin–orbit coupling, which would split Ir 5d."], "values": {"filled_shells": {"Ni 3d": {"electrons_per_atom": 9.0, "centre_eV": -1.42, "lower_mark_eV": -2.9, "upper_mark_eV": -0.7}, "Ir 5d": {"electrons_per_atom": 8.7, "centre_eV": -2.28, "lower_mark_eV": -4.5, "upper_mark_eV": -0.8}, "Zn 3d": {"electrons_per_atom": 10.0, "centre_eV": -6.87, "lower_mark_eV": -7.1, "upper_mark_eV": -6.2}}, "states_at_the_fermi_level_per_eV_per_atom": 0.38, "mean_states_per_eV_per_atom_in_ranges_from_the_fermi_level": {"−1.5 to 0 eV": 1.54, "−0.3 to 0 eV": 0.43, "0 to 0.3 eV": 0.29, "0 to 1.5 eV": 0.31}, "shares_at_the_fermi_level_percent": {"Ni 3d": 39, "Ir 5d": 35, "Zn 3d": 1, "the rest": 25}, "states_at_the_fermi_level_per_eV_per_atom_of_its_element": {"Ni 3d": 0.59, "Ir 5d": 0.53, "Zn 3d": 0.014}}, "structure": {"cell": {"a": 5.975}, "sites": [["Mg", "4a", 0, 0, 0], ["Ni", "4c", 0.25, 0.25, 0.25], ["Ir", "4d", 0.75, 0.75, 0.75], ["Zn", "4b", 0.5, 0.5, 0.5]], "relaxed_in": "r²SCAN", "starting_structure": "a calculated one from the Alexandria database"}, "ground_state": {"method": "r²SCAN", "program": "our DFT code", "energy_above_hull_meV_per_atom": 82, "magnetic_order": "none"}, "notes_on_the_results": {"notes": ["Within 1.5 eV of the Fermi level the density of states, per eV and atom and averaged over about 0.1 eV, is highest (2.52) at −1.20 eV. It stays above half of that from −1.73 to −0.63 eV, which reaches beyond those 1.5 eV. Within 1.5 eV of the Fermi level it is lowest (0.16) at +0.35 eV."]}, "run_times": {"this_property": ["Our DFT code, r²SCAN single point with density of states (4 atoms, 10×10×10 k-mesh, 19×19×19 k-mesh for the density of states): 14 s on 4 vCPUs (AMD EPYC)."]}}